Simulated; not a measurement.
{"formula": "Y4In3", "space_group": "R-3", "property": "relaxed structure and formation energy", "method": {"name": "r²SCAN", "program": "dft", "known_error": "On alloys and other crystals with few anions or none in our tests, it missed measured formation enthalpies by 0.05 eV per atom and volumes by 1.5% on average. Its competing phases and elements may have used any of our builds. Put on one zero, their energies agreed within 0.13 meV per atom in nine of ten, but about one magnetic run in fifty ended in another state."}, "notes": ["A learned potential took the relaxation's first steps, and DFT finished it. No distortion of lower symmetry was looked for, except any that an order of spins or orbitals brings, so the crystal may be unstable against one.", "The hull is built from a list of measured and predicted phases of these elements, in the same method. Most of those were relaxed by a learned potential and then loosely by DFT, which in a few left the potential's cell as it was.", "In our tests the cohesive energies of 22 transition metals missed by 0.4 eV per atom on average, and a compound carries its elements' errors in proportion.", "The states at the Fermi level are averaged over about 0.1 eV.", "A label such as Y1 counts that element's sites, in the structure's order.", "The formation energy is relative to hcp Y (ferromagnetic in r²SCAN, unlike the real metal; the moments lower that metal by about 40 meV per Y atom) and tetragonal In.", "Our list of phases has no other structure of this formula, so none was compared.", "r²SCAN can give a metal moments that are too large, or that the real one lacks, and can choose the wrong order."], "structure": {"cell": {"a": 14.186, "c": 6.623}, "sites": [["Y", "3a", 0, 0, 0], ["Y", "3b", 0, 0, 0.5], ["Y", "18f", 0.0529, 0.2516, 0.1802], ["In", "18f", 0.049, 0.225, 0.7007]], "relaxed_in": "r²SCAN", "before_relaxation": {"source": "a calculated one from the Alexandria database", "space_group": "R-3", "cell": {"a": 14.22, "c": 6.62}, "sites": [["Y", "3a", 0, 0, 0], ["Y", "3b", 0, 0, 0.5], ["Y", "18f", 0.0525, 0.2514, 0.1796], ["In", "18f", 0.0485, 0.225, 0.6988]]}}, "values": {"formation_energy_eV_per_atom": -0.545, "energy_above_hull_meV_per_atom": 55, "cohesive_energy_eV_per_atom": 3.93, "band_gap_eV": 0.0, "states_at_fermi_level_per_eV_per_atom": 0.74, "unenhanced_sommerfeld_coefficient_mJ_per_K2_per_mol_of_atoms": 1.75, "density_g_per_cm3": 6.04, "volume_Å3_per_atom": 27.48, "magnetic_order": "antiferromagnetic", "kind_of_order_is_decided_in_this_method": true, "net_moment_μB_per_formula_unit": 0.0, "dimensions_of_bonding": 3, "is_polar": false, "nearest_neighbours_Å": {"Y–In": 3.18, "Y–Y": 3.31}, "neighbours": {"Y1": "8 Y (2 at 3.31 and 6 at 3.47 Å) and 6 In at 3.52 Å", "Y2": "6 In at 3.20 Å and 2 Y at 3.31 Å", "Y3": "7 In at 3.18 to 3.47 Å and 4 Y (1 at 3.47, 1 at 3.52 and 2 at 3.63 Å)", "In": "9 Y at 3.18 to 3.52 Å and 1 In at 3.66 Å"}, "lowest_mixture_of_other_formulas": [{"formula": "Y3In2", "space_group": "I4/mcm", "share_of_atoms": 0.714, "formation_energy_eV_per_atom": -0.592, "structure_is_by_analogy": true}, {"formula": "YIn", "space_group": "Cmcm", "share_of_atoms": 0.286, "formation_energy_eV_per_atom": -0.621, "structure_is_by_analogy": true}], "energy_above_that_mixture_meV_per_atom": 55}, "notes_on_the_results": {"notes": ["The YIn in the mixture lies 17 meV per atom below a measured form, which is in space group Pm-3m (COD 1539397).", "The relaxed crystal is itself among the listed phases, one from Alexandria."]}, "run_times": {"relaxation_and_ground_state": ["The learned potential PET-MAD, first guess at the structure, which DFT may not use (14 atoms): 12 s on 4 vCPUs (AMD EPYC).", "r²SCAN single point, 2 runs (14 atoms): 8 s (135 k-points, light settings) and 18 s (28 k-points, spin-polarised) on 4 vCPUs (AMD EPYC).", "r²SCAN single point, 10 runs (spin-polarised): from 19 s (14 atoms, 135 k-points, light settings) to 3.5 min (56 atoms, 40 k-points, light settings) on 16 vCPUs (AMD EPYC), summing to 12 min.", "r²SCAN relaxation, 2 runs (spin-polarised): 32 s (14 atoms, 112 k-points, 4 steps) and 49 s (28 atoms, 54 k-points, 5 steps) on 16 vCPUs (AMD EPYC).", "r²SCAN single point with band energies (28 atoms, 128 k-points, bands at 84 k-points, spin-polarised): 2.5 min on 16 vCPUs (AMD EPYC).", "Together these used 4.3 vCPU-hours."]}}